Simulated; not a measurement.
{"formula": "Ta2O5", "space_group": "C2/c", "property": "point defect", "of": {"defect": "V on Ta's site"}, "method": {"name": "DD-RSH-CAM supercell at one k-point, with the atoms relaxed from where r²SCAN left them after a search in PBEsol, and corrected for its size, with r²SCAN's changes of energy in a larger supercell of 168 atoms", "program": "Our DFT code for the hybrid's energies, with VASP 6.6.1 for the search and the defect's orbitals, our DFT code for the band gap and the permittivities, and pydefect 0.10.1 for the correction", "known_error": "Only four levels of V to Ni in semiconductors were checked, which were 0.5 eV from measured ones on average and up to 1.2; those tests had no larger supercell and no relaxation in the hybrid. This method failed a later check on 3d metals on a host atom's site, though it would have passed without the cases in Ge. It missed 4 of 13 measured levels, and we allowed at most a fifth. With each missed one put at a band edge, it was off by 27% of the gap on average, and a guess of mid-gap by 28%. That leaves out 32 more, which it hadn't settled or hadn't been run for. Of the 8 in hosts other than Ge it missed 1, and was off by 19%, against that guess's 23%. Those checks against measurement, and any on this hybrid's levels in the notes, took its energies from VASP, and weren't repeated with our DFT code's, which are used here."}, "notes": ["Charges from +4 to −4 were calculated, in a supercell of 70 atoms whose images lie 9.7 Å apart. There, at one mean-value k-point, away from Γ, VASP relaxed 102 defect structures with PBEsol, and then, with r²SCAN, the best at each charge that the defect held. A relaxation stops, often at its first step in the second functional, once it is predicted to gain under 4 meV more in the first or 8 meV in the second, and that gain is counted. One that runs out of steps may have up to 50 meV left. The size correction (after Kumagai and Oba) uses a static permittivity of 20 to 47 by axis.", "Where V has a partly filled d or f shell, its levels are less sure, since its starting structures and spins come from semilocal functionals, and a hybrid too can misplace such a shell.", "An electron that might trap itself beside it wasn't sought. This V has no valence electron left to give once the defect's charge is 0, so at +2 the further holes are on the host's atoms. Only the nearest neighbours are listed, so longer bonds may be left out.", "The remaining notes are on the crystal's structure and ground state.", "In a wide-gap oxide of Ti, V, Nb, Ta, Mo or W, the gap in r²SCAN is typically 0 to 15% below the measured edge of absorption, by our tests."], "values": {"host_band_gap_eV": 5.72, "stable_charges": null, "transition_levels": [{"charges": "+4/+3", "above_valence_band_eV": 1.18, "below_conduction_band_eV": 4.54}, {"charges": "+3/+2", "above_valence_band_eV": 1.41, "below_conduction_band_eV": 4.31}, {"charges": "+2/0", "above_valence_band_eV": 1.88, "below_conduction_band_eV": 3.84}, {"charges": "0/-1", "above_valence_band_eV": 2.27, "below_conduction_band_eV": 3.45}, {"charges": "-1/-2", "above_valence_band_eV": 3.35, "below_conduction_band_eV": 2.37}, {"charges": "-2/-3", "above_valence_band_eV": null, "below_conduction_band_eV": null}], "capture_of_a_carrier": {"charge_before": -2, "captures": "hole", "zero_phonon_line_eV": 3.35, "relaxation_energy_eV": 1.36, "mean_phonon_energy_meV": 84, "huang_rhys_factor": 16.2, "classical_barrier_to_nonradiative_capture_eV": 0.72, "emission_peak_if_radiative_eV": 1.99, "emission_width_at_300_K_eV": 0.83}}, "structure": {"cell": {"a": 12.82, "b": 4.867, "c": 5.534, "beta": 103.83}, "sites": [["Ta", "8f", 0.1403, 0.2463, 0.2653], ["O", "4e", 0, 0.1032, 0.25], ["O", "8f", 0.1103, 0.4452, 0.975], ["O", "8f", 0.2049, 0.0707, 0.6276]], "relaxed_in": "r²SCAN", "starting_structure": "a calculated one from the Open Quantum Materials Database"}, "ground_state": {"method": "r²SCAN", "program": "our DFT code", "energy_above_hull_meV_per_atom": 0, "magnetic_order": "none"}, "notes_on_the_results": {"notes": ["VASP then relaxed the perfect cell and eleven of the defect's structures in DD-RSH-CAM, on the same lattice. The perfect cell's atoms moved by up to 0.07 Å, which gained 0.42 eV, and the defect's structures were given the same moves beforehand. The valence-band top is the perfect cell's highest level, moved by r²SCAN's step from its k-point to the true top. The gap of 5.72 eV is DD-RSH-CAM's by our DFT code on r²SCAN's structure, plus the 0.04 eV by which relaxing widened it at the cell's k-point. These values leave out spin–orbit coupling, which narrows the ground state's gap by 0.04 eV. DD-RSH-CAM's share of exact exchange falls from 100% at short range to 20% at long range, which is the inverse of the crystal's electronic permittivity, and is half way between at 0.3 Å. Where a band edge is made of d levels whose shell isn't full, DD-RSH-CAM's gap can be far too wide: by 1 to 3 eV in the monoxides from MnO to NiO (Liu et al., 2020, J. Phys.: Condens. Matter 32, 015502). In our tests it is 0.7 eV too wide in TiO₂, whose shell is empty, and in LiCoO₂, whose cobalt has no moment, it is 6.5 eV where HSE06 gives 4.2. Our DFT code then relaxed each of VASP's DD-RSH-CAM supercells further, with its own PAW files, starting from VASP's spins, and sought no other spin. The hybrid's structures, energies and forces, the potentials for its size corrections and the perfect cell's moves, gain and levels are all our DFT code's. VASP's runs give only the shapes and heights of the defect's orbitals, which decide whether a state counts, and the atoms' shares of the spin.", "With r²SCAN, VASP also relaxed the states that are stable or nearly so in a larger supercell, of 168 atoms whose images lie 12.8 Å apart, and corrected them likewise. That changed their energies by +0.63 eV at +4, +0.38 eV at +3, +0.17 eV at +2, +0.02 eV at +1, 0.00 eV at 0, +0.05 eV at −1 and +0.12 eV at −2. DD-RSH-CAM wasn't run in that cell, and its energies at those charges are given the same changes. A still larger cell might move a level by up to as much again, either way.", "Not every state passed its checks in the larger supercell: at a charge of −3, not every run there finished and came to rest. So that cell gives no settled energy at a charge of −3. Any figure for that charge is only rough, and takes its change from the nearest states that passed, as +0.12 eV at −3. That leaves the list of stable charges and the level (−2/−3) unsettled.", "At so high a charge as +4 and +3, a cell of twice the volume isn't known to be more accurate than the first, so what rests on its change there is less sure.", "As the Fermi level rises through the gap, the defect's charge seems to go from +4 to +3, then +2, then 0, then −1, then −2, then −3. (+4/+3) lies 1.18 eV above the valence-band top and 4.54 eV below the conduction-band bottom. (+3/+2) lies 1.41 eV above the valence-band top and 4.31 eV below the conduction-band bottom. (+2/0) lies 1.88 eV above the valence-band top and 3.84 eV below the conduction-band bottom. It takes more than one electron at once, but there the charge +1 lies 0.07 eV higher, so near that a negative U isn't shown. (0/−1) lies 2.27 eV above the valence-band top and 3.45 eV below the conduction-band bottom. (−1/−2) lies 3.35 eV above the valence-band top and 2.37 eV below the conduction-band bottom. (−2/−3) isn't settled, and came out 5.08 eV above the valence-band top and 0.63 eV below the conduction-band bottom.", "Counting from the valence-band top, the study from r²SCAN's energies, in HSE06's gap of 4.7 eV, has (+4/+3) at 0.51 eV; (+3/+2) at 0.54 eV; (+2/0) at 0.94 eV; (0/−1) at 2.76 eV; (−1/−2) at 3.46 eV; (−2/−3) at 4.18 eV. That puts (+4/+3) 4.18 eV, (+3/+2) 4.15 eV, (+2/0) 3.76 eV, (0/−1) 1.94 eV, (−1/−2) 1.23 eV and (−2/−3) 0.51 eV below HSE06's conduction-band bottom. Not all of that study's levels are settled.", "At a charge of 0, it has 6 O at 1.60 to 2.23 Å, where Ta had 6 O at 1.82 to 2.14 Å. At a charge of −1, with one unpaired electron and 90% of the atoms' spin on one V, it has 6 O at 1.64 to 2.17 Å, where Ta had 6 O at 1.82 to 2.14 Å. At a charge of −2, with two unpaired electrons and 96% of the atoms' spin on one V, it has 6 O at 1.90 to 2.11 Å, where Ta had 6 O at 1.82 to 2.14 Å. At a charge of +2, it has 5 O at 1.59 to 2.03 Å, where Ta had 6 O at 1.82 to 2.14 Å (of which 1 O is now 2.50 Å away), and lies 0.3 Å off the site, and one O atom has moved 0.7 Å off its site, and two O have formed a bond of 1.42 Å. At a charge of −3, with three unpaired electrons and 90% of the atoms' spin on one V, it has 6 O at 2.01 to 2.19 Å, where Ta had 6 O at 1.82 to 2.14 Å.", "In DD-RSH-CAM some of the charge is in a band at a charge of −4, so that state is left out.", "At a charge of −2 the defect can capture a hole from the valence-band top, which frees 3.35 eV. The atoms then move, and give 1.36 eV to phonons, so the emission peaks at 1.99 eV. Of that relaxation, 0.31 eV is the correction for the cell's size, mostly for the ions' polarisation beyond it. The motion and its forces are only those within the cell. By the forces that set off that motion, the phonons' mean energy is 84 meV, and so the Huang–Rhys factor is 16. That makes the band 0.80 eV wide at half its height in the cold, and 0.83 eV at 300 K. The two states' parabolas cross 0.72 eV up, which is the classical barrier to capture without light. Any error in DD-RSH-CAM's gap passes into these energies. Stiff modes rule the phonons' mean energy, so the Huang–Rhys factor is a lower bound. This isn't the light of a transition within V's own d or f shells, which wasn't calculated. This hybrid's light wasn't checked against measurement.", "These further numbers aren't settled. A state at a charge of −4 isn't counted, since some of the charge is in a band. If it is counted, then by DD-RSH-CAM's own states, at +4, +3, +2, +1, 0, −1, −2, −3 and −4, (−3/−4) lies 0.42 eV below the conduction-band bottom. The energy of so spread an electron depends on the cell. At its one k-point, the perfect crystal's lowest empty level lies 0.14 eV above the conduction-band bottom, and the electron gains up to 0.37 eV by exchange with itself.", "The charge +3 is stable by only 0.11 eV, which is within this method's error, so it may not be stable at all. In the study in r²SCAN, but for the move of the valence-band top to HSE06's, the last hole at a charge of +4, +3 and +2 is bound hardly more deeply, if at all, than one that traps itself in the perfect crystal, which gains 0.51 eV with its self-interaction avoided. So it may belong or pass to the host, and those charges may not be stable."]}, "run_times": {"this_property": ["Our DFT code, r²SCAN DFPT permittivity and Born charges with their ground state (14 atoms, 60 k-points, further k-points of its own for the field's response): 9 s on 16 vCPUs (Intel Xeon).", "Our DFT code, RPA@r²SCAN dielectric matrix at one q-point with its ground state (14 atoms, 6 k-points, 699 empty bands, 150 eV screening cutoff): 12 s on 16 vCPUs (AMD EPYC).", "Our DFT code, DD-RSH-CAM single point (14 atoms, 36 k-points): 28 s on 16 vCPUs (AMD EPYC).", "Our DFT code, DD-RSH-CAM's screened stand-in single point with band energies (14 atoms, 36 k-points, bands at 7 k-points): 66 s on 16 vCPUs (AMD EPYC).", "Our DFT code, r²SCAN single point (14 atoms, 60 k-points): 4 s on 4 vCPUs (AMD EPYC).", "Our DFT code, HSE06 single point with band energies (14 atoms, 36 k-points, bands at 7 k-points): 61 s on 16 vCPUs (AMD EPYC).", "Our DFT code, r²SCAN single point with band energies (14 atoms, 120 k-points, bands at 4 k-points): 8 s on 4 vCPUs (AMD EPYC).", "Our DFT code, r²SCAN DFPT Γ-point phonons, permittivity and Born charges with their ground state (14 atoms, 60 k-points, further k-points of its own for the field's response): 23 s on 16 vCPUs (AMD EPYC).", "pydefect, finite-size charge corrections, 131 runs: 1 to 5 s each on 4 vCPUs, summing to 4.8 min.", "pydefect, finite-size charge corrections, 12 runs: 2 to 4 s each on 16 vCPUs, summing to 36 s.", "Our DFT code, DD-RSH-CAM single point of a supercell, 2 runs (70 atoms, 1 k-point): 2.3 min and 3.8 min (spin-polarised) on 16 vCPUs (Intel Xeon).", "Our DFT code, DD-RSH-CAM further relaxation of a supercell's atoms, 12 runs (70 atoms, 1 k-point): from 3.8 min (4 steps) to 32 min (spin-polarised, 4 steps) on 16 vCPUs (Intel Xeon), summing to 2.1 h.", "Its runs, timed or not, include those on the perfect crystal, and the semilocal search for the defect's structures."]}}